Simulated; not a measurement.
{"reaction": "AlH2(OEt) → AlH2(OH) + C2H4", "what": "Loss of an alkene from OEt in ethoxodihydridoaluminium, in the gas", "ligands": {"OEt": "ethoxo", "OH": "hydroxo"}, "about": "Each species is calculated as one uncharged molecule in vacuum, in its lowest form found, whatever its form in a real solid, liquid or vapour. Molecules are chosen to fill series, and some have never been made.", "series": ["Loss of an alkene from OEt in MH2(OEt), in the gas", "Loss of an alkene from X in AlH2X, in the gas", "Loss of an alkene from OEt in Al(OEt)Z2, in the gas"], "method": {"program": "The DFT code, in Gaussian basis sets, with all electrons and scalar relativity (X2C).", "structures": "Shapes, conformers and spins were searched with the learned potential OrbMol-v2. The lowest few of each spin were then relaxed in PBE0-D3(BJ), which also gave the harmonic vibrations. That used x2c-TZVPPall on C and H, and the energies' basis on other atoms.", "energies": "Single points on those structures, each with a search for lower electronic states, in x2c-TZVPPall (quadruple zeta from K on) with added diffuse functions, and with no counterpoise correction. Open shells are unrestricted, and so is a singlet where that lowers it. Each species has the spin that is lowest in ωB97M-V, which is the main method. ωB97M(2) is a double hybrid.", "CCSD(T)": "On restricted Hartree–Fock orbitals, in x2c-TZVPPall, plus MP2's change on going to x2c-QZVPPall with added diffuse functions. Hf to Hg instead have cc-pwCVTZ-PP and cc-pwCVQZ-PP, with core potentials. The valence is correlated, with any shells just under it, and the rest is frozen. It isn't extrapolated to a complete basis.", "thermal_terms": "An ideal gas at 1 bar, of rigid rotors with PBE0-D3(BJ)'s unscaled harmonic vibrations. The entropy of modes under about 100 cm⁻¹ is damped by Grimme's formula. Only one conformer counts, so entropies and free energies of floppy molecules are rough. All the methods share these terms, and the spin–orbit shift.", "charges_and_bond_orders": "Intrinsic charges and spin populations come from the DFT code's own form of intrinsic atomic orbitals, and bond orders are Wiberg–Mayer indices in similar orbitals.", "spin_orbit_coupling": "Only degenerate radicals' first-order lowering is counted, from their PBE0 orbitals, or for a free atom from the DFT code's built-in PBE atom."}, "check_against_measurements": "This kind of step is unchecked, as the check had no such case. On 16 measured enthalpies of reductive elimination (of H2, CH4, SiH4 or a halogen, mostly from groups 13 and 14), ωB97M-V is off by a mean of 11 kJ/mol (3.7%), and passes the marks that were set beforehand.", "check_of_the_search": "Of 139 random reactions that were searched again, with 2.5 times the effort and other random starts, 0 of 263 species and 2 of 32 saddles came out over 4 kJ/mol lower. The largest fall in a barrier was 41 kJ/mol (13%). The reaction enthalpies moved by a mean of 0.1 kJ/mol (0.04%). That leaves out 1 whose repeat hadn't ended.", "products_less_reactants": {"enthalpy_at_298_K_kJ_per_mol": {"ωB97M-V": 51.8, "PBE0-D3(BJ)": 65.0, "r²SCAN-D4": 58.4, "ωB97M(2)": 52.8, "CCSD(T)": 46.2}, "agreement": "The 5 values agree on its sign. They span 19 kJ/mol, or 36% of ωB97M-V's.", "its_parts_kJ_per_mol": {"ωB97M-V electronic energy": 64.1, "spin–orbit shift": 0.0, "PBE0-D3(BJ) zero-point energy": -15.8, "heating to 298 K": 3.5}, "PBE0-D3(BJ)_entropy_at_298_K_J_per_mol_K": 143, "ωB97M-V_Gibbs_energy_at_1_bar_kJ_per_mol": {"298 K": 9, "500 K": -21, "700 K": -51}, "D3(BJ)_dispersion's_part_of_PBE0's_value_kJ_per_mol": 5.8}, "barrier": {"path": "One step, in the reactant's spin, in which a hydrogen moves from the alkyl group's second carbon to the ligand's donor atom, whose bond to that group breaks. No other mechanism was searched, and one may be faster.", "search": "It's the lowest found in 24 tries with the learned potential OrbMol-v2, refined in PBE0-D3(BJ). It was followed downhill to both sides in PBE0-D3(BJ) too.", "check_against_measurements": "This kind of step is unchecked, as the check had no such case. A check on 9 measured activation energies (of β-hydride elimination from alkyls of B, Al and Ga, and of the decay of SiH4, Si2H6 and GeH4) missed its marks, as only 5 gave a saddle in PBE0. With ωB97M-V added for such saddles, 9 of the same cases give one, and ωB97M-V is off by a mean of 10 kJ/mol (6.3%), and most on Si2H6, whose saddle lies under its products. Its changes between like molecules are 83% off, and too few are clear for a verdict.", "from_the_separate_reactants_to_the_saddle_without_tunnelling": {"enthalpy_at_298_K_kJ_per_mol": {"ωB97M-V": 266.0, "PBE0-D3(BJ)": 263.1, "r²SCAN-D4": 248.8, "ωB97M(2)": 267.6, "CCSD(T)": 270.8}, "agreement": "The 5 values agree on its sign. They span 22 kJ/mol, or 8% of ωB97M-V's.", "its_parts_kJ_per_mol": {"ωB97M-V electronic energy": 287.6, "spin–orbit shift": 0.0, "PBE0-D3(BJ) zero-point energy": -22.2, "heating to 298 K": 0.6}, "PBE0-D3(BJ)_entropy_at_298_K_J_per_mol_K": 0, "ωB97M-V_Gibbs_energy_at_1_bar_kJ_per_mol": {"298 K": 266, "500 K": 266, "700 K": 266}, "D3(BJ)_dispersion's_part_of_PBE0's_value_kJ_per_mol": 0.0}, "saddle_in_PBE0-D3(BJ)": {"imaginary_wavenumber_cm⁻¹": 1932, "breaking": [{"bond": "C–H", "length_Å": 1.384, "order": 0.4}, {"bond": "O–C", "length_Å": 1.89, "order": 0.46}], "forming": [{"bond": "O–H", "length_Å": 1.269, "order": 0.37}], "moving_hydrogen's_intrinsic_charge_e": 0.35, "centre's_intrinsic_charge_e": 0.94, "atoms_Å": "Al 0.000 0.000 0.000; H -0.771 0.931 1.024; H -0.730 -1.100 -0.872; C 4.082 0.422 -0.371; C 3.203 1.146 0.453; O 1.685 0.198 -0.156; H 4.471 0.904 -1.259; H 2.825 -0.096 -0.628; H 4.708 -0.336 0.082; H 2.858 2.132 0.171; H 3.093 0.902 1.502"}}, "rates": {"method": "Transition-state theory for this one path, with no tunnelling or recrossing. It's capped where the step or its reverse would outrun the collisions of hard spheres 5 Å across. It's the forward rate alone, in the high-pressure limit, so a small molecule at a reactor's pressure can be far slower, and a surface far faster. The rates aren't checked against measurements, and an error of 10 kJ/mol changes one 8-fold at 300 °C. The methods share their entropies, whose error can be tenfold too, and isn't in the spread.", "200 °C": {"log10_of_the_rate_per_s": {"ωB97M-V": -16.4, "PBE0-D3(BJ)": -16.1, "r²SCAN-D4": -14.5, "ωB97M(2)": -16.6, "CCSD(T)": -16.9}, "spread_across_methods_in_powers_of_ten": 2.4, "in_ωB97M-V": {"set_by": "the saddle", "ΔH_kJ_per_mol": 267, "log10_of_the_prefactor_of_exp(−ΔH/RT)_per_s": 13.1}}, "300 °C": {"log10_of_the_rate_per_s": {"ωB97M-V": -11.2, "PBE0-D3(BJ)": -10.9, "r²SCAN-D4": -9.6, "ωB97M(2)": -11.3, "CCSD(T)": -11.6}, "spread_across_methods_in_powers_of_ten": 2.0, "in_ωB97M-V": {"set_by": "the saddle", "ΔH_kJ_per_mol": 268, "log10_of_the_prefactor_of_exp(−ΔH/RT)_per_s": 13.2}}, "400 °C": {"log10_of_the_rate_per_s": {"ωB97M-V": -7.5, "PBE0-D3(BJ)": -7.2, "r²SCAN-D4": -6.1, "ωB97M(2)": -7.6, "CCSD(T)": -7.8}, "spread_across_methods_in_powers_of_ten": 1.7, "in_ωB97M-V": {"set_by": "the saddle", "ΔH_kJ_per_mol": 268, "log10_of_the_prefactor_of_exp(−ΔH/RT)_per_s": 13.3}}}, "species": [{"species": "AlH2(OEt)", "name": "ethoxodihydridoaluminium", "formula": "C2H7AlO", "spin": "singlet", "starts_relaxed": {"by the learned potential": 32, "by DFT, until clearly higher": 2}, "in_PBE0-D3(BJ)": {"bonds_to_the_centre": [{"ligand": "H", "count": 2, "distances_Å": {"Al–H": 1.584}, "bond_order": 0.89, "relaxed_force_constant_N_per_m": 211, "ligand's_intrinsic_charge_e": -0.25}, {"ligand": "OEt", "count": 1, "distances_Å": {"Al–O": 1.687}, "bond_order": 0.84, "relaxed_force_constant_N_per_m": 406, "ligand's_intrinsic_charge_e": -0.48}], "angles_degrees": {"H–Al–H": [125], "H–Al–O": [116, 119]}, "centre's_charge_e": {"intrinsic": 0.97, "Bader": 2.31}, "dipole_moment_D": 0.91, "highest_filled_level_eV": -8.04, "orbital_gap_eV": 6.99, "zero_point_energy_kJ_per_mol": 219.9, "entropy_at_298_K_J_per_mol_K": 329, "strongest_harmonic_infrared_bands_[cm⁻¹,km/mol]": [[610, 222], [780, 263], [1200, 204], [1921, 146], [1958, 184]], "atoms_Å": "Al 0.000 0.000 0.000; H -0.063 0.117 1.578; H -1.121 -0.637 -0.905; C 3.749 0.368 -0.687; C 2.540 1.209 -0.346; O 1.360 0.599 -0.799; H 4.667 0.870 -0.373; H 3.799 0.194 -1.763; H 3.701 -0.601 -0.186; H 2.626 2.192 -0.824; H 2.501 1.384 0.739"}}, {"species": "AlH2(OH)", "name": "dihydrido(hydroxo)aluminium", "formula": "H3AlO", "spin": "singlet", "starts_relaxed": {"by the learned potential": 24, "by DFT, until clearly higher": 3}, "in_PBE0-D3(BJ)": {"bonds_to_the_centre": [{"ligand": "H", "count": 2, "distances_Å": {"Al–H": 1.575}, "bond_order": 0.91, "relaxed_force_constant_N_per_m": 219, "ligand's_intrinsic_charge_e": -0.24}, {"ligand": "OH", "count": 1, "distances_Å": {"Al–O": 1.696}, "bond_order": 0.84, "relaxed_force_constant_N_per_m": 401, "ligand's_intrinsic_charge_e": -0.5}], "angles_degrees": {"H–Al–H": [124], "H–Al–O": [116, 120]}, "centre's_charge_e": {"intrinsic": 1.0, "Bader": 2.31}, "dipole_moment_D": 1.2, "highest_filled_level_eV": -8.39, "orbital_gap_eV": 7.33, "zero_point_energy_kJ_per_mol": 69.9, "entropy_at_298_K_J_per_mol_K": 253, "strongest_harmonic_infrared_bands_[cm⁻¹,km/mol]": [[617, 228], [670, 222], [860, 157], [1924, 157], [1959, 173]], "atoms_Å": "Al 0.000 0.000 0.000; H 0.223 0.383 -1.511; H 0.161 1.005 1.212; O -0.442 -1.611 0.293; H -0.605 -1.967 1.163"}}, {"species": "C2H4", "name": "ethylene", "formula": "C2H4", "smiles": "C=C", "spin": "singlet"}], "run_times": ["search over shapes, conformers and spins, with the learned potential OrbMol-v2, 3 runs (5 to 11 atoms): 14 to 68 s each on 4 vCPUs (AMD EPYC).", "PBE0-D3(BJ) relaxations and vibrations, in the DFT code, 3 runs (5 to 11 atoms): 10 to 78 s each on 4 vCPUs (AMD EPYC).", "single points in four functionals, with PBE0's charges and bond orders, in the DFT code, 4 runs (5 to 11 atoms): 17 to 85 s each on 4 vCPUs (AMD EPYC).", "CCSD(T) in a triple-zeta basis, and MP2 in a quadruple-zeta one, in the DFT code, 2 runs (11 atoms): 26 to 33 s each on 8 vCPUs (AMD EPYC).", "CCSD(T) in a triple-zeta basis, and MP2 in a quadruple-zeta one, in the DFT code, 2 runs (5 to 6 atoms): 5 to 9 s each on 4 vCPUs (AMD EPYC).", "search for the saddle point, with the learned potential OrbMol-v2 (11 atoms): 170 s on 4 vCPUs (AMD EPYC).", "PBE0-D3(BJ) saddle search and vibrations, in the DFT code (11 atoms): 177 s on 4 vCPUs (AMD EPYC)."]}